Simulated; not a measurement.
{"formula": "Sr2Fe3O3Se2", "space_group": "Pbam", "property": "orbital make-up of the electronic states", "method": {"name": "r²SCAN, with Löwdin's projections of the states", "program": "our DFT code", "known_error": "In our tests on 61 crystals, our DFT code and VASP agreed within 0.05 eV on a centre and 1 point on a share nine times in ten, but another choice of orbitals often changes a share by 10 to 60% of itself, and typically moves a centre by 0.1 eV, or by 0.3 for an early metal's d and 0.7 for a metal's p."}, "notes": ["Our DFT code projects the states on free atoms' orbitals, made orthogonal by Löwdin's method, and our own script averages over energy, so counts and shares are approximate.", "A shell's centre is the mean energy of the middle 80% of its filled states, over all its element's atoms, and its marks are the means around their 10% and 90% points. Its count includes its share of the bonds, so a formally empty shell has one too.", "What a shell has below the lowest energy that is counted, as in the 2s bands of N, O and F, is left out, so its count can be short.", "Energies are from the valence-band top, and states are counted down to −12 eV. A shell may have gaps between its marks, so its centre is a mean and needn't be a level. Weight in a distant band can pull a mark far out, and the centre too.", "The shares of the highest filled and the lowest empty state are means over any states that are degenerate with them. Those within 0.3 eV can differ, since a flatter band nearby can outweigh that state.", "The rest of the states lies in shells that aren't named, such as most elements' outer s, or in no orbital, as between the atoms. Most metals' empty p shells aren't projected on, so their neighbours' counts and shares take in part of that weight.", "The empty d shell of Sr is projected on for the shares, and not for the counts.", "The d shell of Sr is wide enough to take in part of the neighbours' states, so its weight in the filled states can be too high.", "These states are calculated without spin–orbit coupling, which would split Se 4p.", "The remaining notes are on the crystal's structure and ground state.", "r²SCAN can choose the wrong magnetic order, or give one to a crystal that really has none.", "r²SCAN puts the magnetic metals Cr, Fe and Co too low in energy beside many of their compounds, so this crystal's energy above the hull may be too high."], "caution": "The crystal's structure or ground state is in some doubt; see the notes after the results.", "structure": {"cell": {"a": 7.81, "b": 10.266, "c": 3.947}, "sites": [["Sr", "4g", 0.0914, 0.3493, 0], ["Fe", "2a", 0, 0, 0], ["Fe", "4h", 0.2435, 0.5868, 0.5], ["O", "2d", 0, 0.5, 0.5], ["O", "4g", 0.2329, 0.0824, 0], ["Se", "4h", 0.0988, 0.8348, 0.5]], "relaxed_in": "r²SCAN", "starting_structure": "a calculated one from the Open Quantum Materials Database"}, "values": {"filled_shells": {"Fe 3d": {"electrons_per_atom": 6.3, "centre_eV": -3.15, "lower_mark_eV": -5.8, "upper_mark_eV": -0.5}, "O 2p": {"electrons_per_atom": 5.3, "centre_eV": -4.56, "lower_mark_eV": -6.6, "upper_mark_eV": -2.1}, "Se 4p": {"electrons_per_atom": 5.2, "centre_eV": -3.46, "lower_mark_eV": -5.6, "upper_mark_eV": -1.5}}, "shares_within_0.3_eV_of_the_valence_band_top_percent": {"Fe 3d": 86, "O 2p": 7, "Se 4p": 3, "Sr 4d": 2, "the rest": 2}, "shares_within_0.3_eV_of_the_conduction_band_bottom_percent": {"Fe 3d": 86, "O 2p": 5, "Se 4p": 3, "Sr 4d": 2, "the rest": 4}, "shares_of_the_highest_filled_state_percent": {"Fe 3d": 86, "O 2p": 6, "Se 4p": 5, "Sr 4d": 2, "the rest": 2}, "shares_of_the_lowest_empty_state_percent": {"Fe 3d": 84, "O 2p": 5, "Sr 4d": 4, "Se 4p": 3, "the rest": 4}}, "ground_state": {"method": "r²SCAN", "program": "our DFT code", "energy_above_hull_meV_per_atom": 101, "magnetic_order": "antiferromagnetic"}, "notes_on_the_results": {"notes": ["The remaining notes are on the crystal's structure and ground state.", "In its magnetic order, a distortion shifts atoms by up to 0.04 Å, which is averaged out in the structure that is given.", "Without a U, the gap in r²SCAN of a compound with moments on an open d shell can be several times too narrow."]}, "run_times": {"this_property": ["Our DFT code, r²SCAN single point with density of states, 2 runs (40 atoms, 5×5×5 k-mesh, 9×9×9 k-mesh for the density of states, spin-polarised): 14 min each on 16 vCPUs (AMD EPYC).", "Of these, the runs added for the analysis of the shells (methods run: r²SCAN) used 3.7 vCPU-hours.", "Of these, the runs added for the analysis of the band edges (methods run: r²SCAN) used 3.8 vCPU-hours.", "A calculation may also rest on runs that weren't added for it."]}}